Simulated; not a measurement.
{"material": "amorphous SiO₂/largely crystalline HfO₂ with an oxide layer of 50% Ra and 50% Th", "family": "dipole layers between amorphous silica and largely crystalline hafnia", "design": {"dopant": "Ra", "codopant": "Th", "share": 50}, "added_cations_1e14_per_cm2": {"Ra": 3.63, "Th": 3.63}, "method": "Learned potentials made this structure. NEP89 quenched the two films, and PET-MAD relaxed them, and then, with every mass set to 25 u, melted the middle of the stack at 5000 K, held it at 3200 K for 4.5 ps, cooled it to 1400 K in 9 ps and then to 100 K, and relaxed it. r²SCAN at 500 eV (PAW, Γ point, dipole correction) then relaxed it for up to 12 steps, towards 0.12 eV/Å. Atoms tagged 0 stayed where the potentials put them, and those tagged 2 moved as one body. The undoped stacks' and crystalline oxides' values were calculated beforehand in the DFT code, with the same PAW files. A threshold shift is the vacuum step of a blank, which is the same stack with a layer of HfO₂, less this stack's.", "check_against_measurements": "This method missed its check: for six elements, differences between mean shifts were 0.32 V off, where 0.25 was allowed and predicting no change gives 0.44. That supports a large change's direction, and not its size. The other quantities are unchecked. No measured shift was compared for Ra. No measured shift was compared for Th.", "limits": "There is no silicon channel, gate metal or fixed charge, and the layer was put at the interface by hand. The potentials have no explicit long-range electrostatics. PET-MAD's energies favour large dipoles more than r²SCAN's do, so it probably exaggerates differences between layers. The slab's free faces can set its gap. The melt's height is fixed by an assumed volume for each oxide, which the added thickness mostly repeats.", "note": "This is one small glass. Its step scatters from glass to glass by 0.6 to 1.2 V, depending on the layer, so only the mean of many is a prediction. A state's shares are as the DFT code divides it among the atoms, and another division would give other shares.", "zero_of_the_shifts": "The blank only adds HfO₂ to HfO₂, which should shift nothing, yet its vacuum step lies 0.26 ± 0.05 V from that of the stack with no layer, for an unknown cause. So the zero of these shifts is unsure by about that much, and those from the blank were mostly more negative than the measured ones.", "threshold_shift_of_all_cells_V": {"mean": -0.759, "standard_error": 0.076, "cells": 128, "mean_from_the_stack_with_no_layer": -0.494}, "r2SCAN": {"vacuum_step_hafnia_less_silica_eV": -1.253, "slab_gap_eV": 3.535, "highest_filled_state_shares": {"O": 0.81, "Si": 0.0, "Hf": 0.02, "Ra": 0.03, "Th": 0.14}, "lowest_empty_state_shares": {"O": 0.4, "Si": 0.0, "Hf": 0.6, "Ra": 0.0, "Th": 0.0}, "threshold_shift_V": 0.479, "largest_force_left_eV_per_angstrom": 0.77, "dopants": {"Ra": {"effective_coordination_number": 5.96, "oxygen_bond_angstrom": 2.767, "share_of_its_oxygens_on_Si": 0.43, "share_of_its_oxygens_on_Hf": 0.65}, "Th": {"effective_coordination_number": 5.24, "oxygen_bond_angstrom": 2.292, "share_of_its_oxygens_on_Si": 0.55, "share_of_its_oxygens_on_Hf": 0.45}}, "Si_O_Si_bridges": 40, "oxygens_on_one_Si": 16, "O_O_bonds": 0}, "structure_from_the_learned_potentials": {"cell_angstrom": [10.5, 10.5, 30.0], "elements": "O O O O O O Si O O O O Si O Si O O O O O O Si Si O O O Si O O Si Si O O Si O O O Si Si O O O Si O Si O Si O O O O O Si Si Si O O Si Si O Si O Si O Si O O O Si O O O Si O O O Hf O O O Hf Hf Hf O O O Hf Hf O O O O O O O O O O O Hf O O Hf O Hf O Hf O O Hf Hf O O Hf O O Hf Hf Hf O O O O O Hf Hf Hf O O O O O O Hf O O O Hf Hf O O Hf Hf O O O O O O Ra O Th Ra Th O O O O O Th Ra Ra O O Th", "tags": "10001101011011010100010001101011110100110100101110011000110110110010001012112222121121221212222111111221211221212112211222212111121221121112221211111111111111111111", "positions_angstrom": [[10.103, 4.144, 11.947], [0.661, 9.747, 8.207], [6.392, 0.08, 5.943], [7.056, 6.276, 7.832], [8.701, 1.06, 12.09], [6.631, 4.607, 9.923], [3.548, 4.322, 8.454], [0.247, 1.727, 10.69], [1.014, 5.761, 5.584], [2.638, 8.023, 8.99], [7.254, 4.603, 14.873], [2.032, 4.522, 5.883], [3.432, 7.17, 11.476], [7.326, 9.555, 9.844], [0.21, 8.219, 6.089], [8.542, 2.232, 9.522], [8.786, 9.761, 6.932], [3.414, 5.512, 9.528], [6.623, 9.384, 8.357], [3.448, 2.837, 9.102], [7.683, 5.137, 8.763], [6.891, 8.446, 15.276], [4.848, 4.446, 7.485], [6.923, 8.059, 6.007], [3.56, 4.6, 5.232], [0.091, 5.562, 9.333], [4.59, 4.147, 11.843], [0.083, 6.417, 7.996], [1.968, 9.513, 9.165], [8.781, 2.547, 7.957], [7.594, 8.097, 10.55], [2.098, 3.357, 11.584], [2.679, 6.831, 10.109], [6.33, 7.064, 14.546], [0.452, 0.403, 5.829], [1.726, 0.261, 13.062], [10.4, 6.648, 6.386], [6.131, 1.59, 6.51], [0.572, 4.052, 9.508], [4.461, 0.131, 13.117], [1.228, 3.154, 5.434], [0.577, 3.31, 11.002], [7.602, 1.926, 7.069], [0.953, 1.858, 6.396], [0.997, 6.486, 10.386], [5.069, 4.354, 5.878], [8.976, 5.73, 9.753], [2.833, 0.23, 18.395], [6.779, 2.911, 12.096], [2.431, 1.623, 7.005], [10.278, 2.245, 7.45], [1.184, 9.437, 12.269], [9.206, 1.155, 10.572], [3.51, 1.493, 8.197], [5.62, 2.829, 5.558], [5.017, 1.381, 7.663], [7.262, 5.858, 13.926], [6.208, 4.265, 11.509], [8.871, 6.285, 5.899], [3.238, 3.712, 12.654], [1.57, 9.49, 10.726], [7.275, 6.494, 6.241], [6.805, 5.582, 12.347], [3.156, 0.732, 13.793], [2.263, 4.556, 7.495], [8.531, 4.134, 7.825], [6.403, 10.426, 10.828], [10.399, 9.663, 6.762], [6.222, 5.468, 5.486], [3.064, 0.186, 9.006], [1.644, 8.165, 13.203], [7.186, 9.444, 6.822], [5.732, 6.818, 19.144], [3.969, 10.304, 24.756], [3.467, 1.473, 21.07], [9.302, 9.789, 20.689], [9.205, 2.657, 22.755], [7.465, 7.864, 24.711], [7.471, 10.307, 24.759], [5.716, 3.905, 24.339], [9.231, 2.56, 20.617], [7.468, 1.246, 23.234], [7.486, 8.911, 20.211], [2.121, 5.29, 19.62], [3.967, 2.611, 24.706], [7.248, 9.21, 18.114], [3.971, 6.491, 23.233], [9.218, 0.127, 22.945], [3.503, 9.131, 20.655], [3.966, 5.054, 24.764], [7.981, 0.999, 20.977], [2.211, 2.651, 22.753], [0.472, 5.051, 24.768], [9.213, 7.905, 22.753], [5.72, 0.128, 22.941], [9.521, 2.809, 18.589], [7.892, 4.031, 20.734], [2.843, 5.011, 13.575], [2.506, 3.565, 20.825], [0.155, 4.015, 20.764], [0.268, 1.063, 21.039], [5.721, 9.156, 24.331], [5.714, 2.654, 22.75], [3.157, 6.964, 13.476], [7.466, 5.056, 24.768], [9.227, 5.669, 20.66], [5.762, 8.944, 16.315], [0.462, 2.609, 24.709], [9.215, 3.906, 24.343], [5.416, 8.222, 20.528], [5.72, 5.375, 22.949], [9.681, 5.753, 18.778], [7.468, 6.494, 23.238], [7.416, 6.48, 21.157], [5.339, 9.401, 18.816], [2.222, 9.153, 24.331], [0.472, 6.488, 23.236], [9.131, 1.253, 17.384], [1.069, 3.97, 16.701], [2.227, 7.9, 22.746], [7.461, 2.613, 24.711], [3.975, 7.862, 24.704], [9.22, 5.379, 22.956], [2.198, 7.358, 20.39], [3.968, 1.242, 23.231], [0.611, 4.392, 18.572], [3.011, 0.283, 15.352], [1.869, 2.675, 19.162], [0.478, 0.718, 16.883], [0.477, 7.859, 24.703], [8.824, 1.456, 15.464], [2.22, 5.373, 22.946], [9.219, 9.158, 24.336], [0.416, 6.629, 21.192], [4.368, 4.001, 20.698], [0.47, 10.3, 24.762], [5.987, 5.119, 20.302], [2.187, 0.128, 20.28], [9.226, 10.049, 18.711], [2.216, 0.125, 22.942], [0.467, 1.241, 23.236], [2.218, 3.905, 24.339], [10.085, 9.124, 12.302], [5.721, 7.904, 22.746], [7.376, 9.444, 14.107], [8.746, 6.537, 13.697], [7.212, 0.565, 17.591], [4.074, 6.676, 21.126], [10.048, 9.57, 15.038], [3.28, 2.414, 13.699], [2.367, 2.03, 16.893], [9.779, 3.645, 14.482], [9.154, 7.203, 11.658], [4.307, 2.753, 17.135], [6.287, 4.178, 18.682], [8.846, 10.237, 9.81], [8.088, 8.257, 16.404], [0.777, 9.093, 20.446], [6.624, 0.782, 12.833], [5.571, 1.744, 19.361], [5.158, 5.124, 16.731], [3.496, 7.496, 15.301], [2.589, 7.687, 18.45], [3.624, 8.982, 17.106]]}, "structure_after_r2SCAN": {"cell_angstrom": [10.5, 10.5, 30.0], "elements": "O O O O O O Si O O O O Si O Si O O O O O O Si Si O O O Si O O Si Si O O Si O O O Si Si O O O Si O Si O Si O O O O O Si Si Si O O Si Si O Si O Si O Si O O O Si O O O Si O O O Hf O O O Hf Hf Hf O O O Hf Hf O O O O O O O O O O O Hf O O Hf O Hf O Hf O O Hf Hf O O Hf O O Hf Hf Hf O O O O O Hf Hf Hf O O O O O O Hf O O O Hf Hf O O Hf Hf O O O O O O Ra O Th Ra Th O O O O O Th Ra Ra O O Th", "tags": "10001101011011010100010001101011110100110100101110011000110110110010001012112222121121221212222111111221211221212112211222212111121221121112221211111111111111111111", "positions_angstrom": [[10.074, 4.416, 11.807], [0.661, 9.747, 8.207], [6.392, 0.08, 5.943], [7.056, 6.276, 7.832], [8.645, 1.122, 12.121], [6.576, 4.555, 9.811], [3.548, 4.322, 8.454], [0.153, 1.84, 10.744], [1.014, 5.761, 5.584], [2.638, 8.063, 8.989], [6.6, 4.734, 14.66], [2.032, 4.522, 5.883], [3.418, 7.175, 11.436], [7.288, 9.554, 9.882], [0.21, 8.219, 6.089], [8.502, 2.235, 9.514], [8.786, 9.761, 6.932], [3.421, 5.535, 9.498], [6.623, 9.384, 8.357], [3.448, 2.837, 9.102], [7.683, 5.137, 8.763], [6.26, 8.449, 15.03], [4.848, 4.446, 7.485], [6.923, 8.059, 6.007], [3.56, 4.6, 5.232], [0.064, 5.595, 9.344], [4.56, 3.932, 11.639], [0.083, 6.417, 7.996], [1.936, 9.526, 9.202], [8.781, 2.547, 7.957], [7.565, 8.061, 10.504], [2.007, 3.46, 11.554], [2.665, 6.849, 10.076], [5.611, 7.164, 14.086], [0.452, 0.403, 5.829], [1.635, 0.294, 12.907], [10.4, 6.648, 6.386], [6.131, 1.59, 6.51], [0.528, 4.073, 9.441], [4.365, -0.061, 13.285], [1.228, 3.154, 5.434], [0.508, 3.418, 10.956], [7.602, 1.926, 7.069], [0.953, 1.858, 6.396], [1.011, 6.495, 10.362], [5.069, 4.354, 5.878], [8.936, 5.765, 9.72], [1.634, 0.153, 17.913], [6.901, 3.024, 12.053], [2.431, 1.623, 7.005], [10.278, 2.245, 7.45], [1.055, 9.394, 12.306], [9.137, 1.176, 10.603], [3.51, 1.493, 8.197], [5.62, 2.829, 5.558], [5.017, 1.381, 7.663], [6.766, 5.974, 13.723], [6.152, 4.23, 11.378], [8.871, 6.285, 5.899], [3.234, 3.674, 12.551], [1.37, 9.446, 10.715], [7.275, 6.494, 6.241], [6.577, 5.676, 12.111], [3.019, 0.661, 13.741], [2.263, 4.556, 7.495], [8.531, 4.134, 7.825], [6.351, 10.408, 10.846], [10.399, 9.663, 6.762], [6.222, 5.468, 5.486], [3.064, 0.186, 9.006], [1.689, 8.131, 13.132], [7.186, 9.444, 6.822], [4.437, 6.976, 18.578], [2.831, 10.324, 24.236], [2.361, 1.439, 20.585], [8.283, 9.829, 20.224], [8.068, 2.678, 22.234], [6.328, 7.884, 24.19], [6.334, 10.327, 24.239], [4.579, 3.925, 23.818], [8.055, 2.582, 20.057], [6.33, 1.267, 22.714], [6.585, 8.842, 19.781], [0.979, 5.272, 19.124], [2.829, 2.631, 24.186], [6.369, 9.271, 17.758], [2.834, 6.511, 22.713], [8.081, 0.147, 22.425], [2.399, 9.054, 19.988], [2.828, 5.074, 24.244], [6.844, 1.027, 20.487], [1.074, 2.671, 22.233], [-0.666, 5.071, 24.248], [8.076, 7.925, 22.233], [4.583, 0.148, 22.421], [8.432, 2.761, 18.017], [6.761, 4.063, 20.227], [3.059, 5.041, 13.462], [1.348, 3.557, 20.308], [-1.02, 4.034, 20.228], [-0.848, 1.097, 20.548], [4.583, 9.176, 23.811], [4.576, 2.675, 22.23], [3.272, 7.027, 13.436], [6.329, 5.076, 24.248], [8.065, 5.693, 20.094], [5.054, 8.98, 15.967], [-0.676, 2.629, 24.189], [8.078, 3.926, 23.823], [4.382, 8.244, 20.085], [4.582, 5.396, 22.429], [8.572, 5.75, 18.23], [6.331, 6.514, 22.718], [6.197, 6.514, 20.622], [4.479, 9.594, 18.542], [1.084, 9.173, 23.811], [-0.666, 6.508, 22.716], [8.014, 1.286, 16.697], [0.041, 3.94, 16.212], [1.09, 7.92, 22.226], [6.323, 2.633, 24.191], [2.838, 7.882, 24.184], [8.082, 5.399, 22.436], [1.037, 7.328, 19.795], [2.83, 1.262, 22.711], [-0.516, 4.341, 18.033], [2.576, 0.23, 15.273], [0.704, 2.64, 18.666], [-0.716, 0.67, 16.022], [-0.661, 7.879, 24.183], [7.313, 1.703, 14.903], [1.082, 5.393, 22.426], [8.082, 9.178, 23.816], [-0.74, 6.632, 20.663], [3.2, 4.001, 20.252], [-0.668, 10.32, 24.242], [4.731, 5.218, 19.805], [1.078, 0.108, 19.797], [8.267, 10.112, 18.216], [1.079, 0.145, 22.422], [-0.67, 1.261, 22.716], [1.08, 3.925, 23.819], [9.987, 9.025, 12.518], [4.583, 7.924, 22.226], [7.07, 9.369, 14.024], [8.275, 6.629, 13.738], [6.212, 0.622, 17.192], [2.968, 6.668, 20.614], [9.848, 8.443, 15.619], [3.251, 2.341, 13.549], [1.273, 1.904, 16.425], [8.971, 3.464, 13.96], [9.05, 7.182, 11.697], [3.09, 2.779, 16.814], [5.155, 4.286, 18.261], [8.811, 10.244, 9.865], [7.279, 8.061, 16.273], [-0.316, 9.093, 20.012], [6.521, 0.832, 12.916], [4.473, 1.837, 18.916], [4.305, 4.918, 16.058], [2.967, 7.276, 15.413], [1.127, 7.742, 17.845], [2.918, 8.877, 16.994]]}, "run_times": ["melt and quench of 2 cells with the learned potential PET-MAD, 64 runs (164 atoms): 2,146 to 8,077 s each on 4 vCPUs (AMD EPYC, Intel Xeon).", "r²SCAN relaxation, 128 runs (164 atoms): 296 to 2,464 s each on 16 vCPUs (AMD EPYC, Intel Xeon).", "HSE06 single point, 4 runs (164 atoms): 992 to 1,272 s each on 16 vCPUs (Intel Xeon)."]}